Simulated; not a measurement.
{"material": "amorphous SiO₂/largely crystalline HfO₂ with an oxide layer of 75% Ta and 25% Al", "family": "dipole layers between amorphous silica and largely crystalline hafnia", "design": {"dopant": "Al", "codopant": "Ta", "share": 75}, "added_cations_1e14_per_cm2": {"Al": 1.81, "Ta": 5.44}, "method": "Learned potentials made this structure. NEP89 quenched the two films, and PET-MAD relaxed them, and then, with every mass set to 25 u, melted the middle of the stack at 5000 K, held it at 3200 K for 4.5 ps, cooled it to 1400 K in 9 ps and then to 100 K, and relaxed it. r²SCAN at 500 eV (PAW, Γ point, dipole correction) then relaxed it for up to 12 steps, towards 0.12 eV/Å. Atoms tagged 0 stayed where the potentials put them, and those tagged 2 moved as one body. The undoped stacks' and crystalline oxides' values were calculated beforehand in the DFT code, with the same PAW files. A threshold shift is the vacuum step of a blank, which is the same stack with a layer of HfO₂, less this stack's.", "check_against_measurements": "This method missed its check: for six elements, differences between mean shifts were 0.32 V off, where 0.25 was allowed and predicting no change gives 0.44. That supports a large change's direction, and not its size. The other quantities are unchecked. Measured with Al alone, in other stacks: +40 mV for each 10¹⁴/cm² (Suarez-Segovia et al., IEEE Electron Device Letters), and +0.12 V for 0.56 nm of its oxide (Zheng et al., IEEE Transactions on Electron Devices, 2022).", "limits": "There is no silicon channel, gate metal or fixed charge, and the layer was put at the interface by hand. The potentials have no explicit long-range electrostatics. PET-MAD's energies favour large dipoles more than r²SCAN's do, so it probably exaggerates differences between layers. The slab's free faces can set its gap. The melt's height is fixed by an assumed volume for each oxide, which the added thickness mostly repeats.", "note": "This is one small glass. Its step scatters from glass to glass by 0.6 to 1.2 V, depending on the layer, so only the mean of many is a prediction. A state's shares are as the DFT code divides it among the atoms, and another division would give other shares.", "zero_of_the_shifts": "The blank only adds HfO₂ to HfO₂, which should shift nothing, yet its vacuum step lies 0.26 ± 0.05 V from that of the stack with no layer, for an unknown cause. So the zero of these shifts is unsure by about that much, and those from the blank were mostly more negative than the measured ones.", "threshold_shift_of_all_cells_V": {"mean": 0.017, "standard_error": 0.079, "cells": 126, "mean_from_the_stack_with_no_layer": 0.278}, "r2SCAN": {"vacuum_step_hafnia_less_silica_eV": -1.88, "slab_gap_eV": 3.639, "highest_filled_state_shares": {"O": 0.95, "Si": 0.0, "Hf": 0.01, "Ta": 0.02, "Al": 0.01}, "lowest_empty_state_shares": {"O": 0.36, "Si": 0.0, "Hf": 0.13, "Ta": 0.51, "Al": 0.0}, "threshold_shift_V": -0.047, "largest_force_left_eV_per_angstrom": 0.101, "dopants": {"Al": {"effective_coordination_number": 4.73, "oxygen_bond_angstrom": 1.84, "share_of_its_oxygens_on_Si": 0.1, "share_of_its_oxygens_on_Hf": 0.6}, "Ta": {"effective_coordination_number": 4.7, "oxygen_bond_angstrom": 1.913, "share_of_its_oxygens_on_Si": 0.26, "share_of_its_oxygens_on_Hf": 0.52}}, "Si_O_Si_bridges": 43, "oxygens_on_one_Si": 10, "O_O_bonds": 0}, "structure_from_the_learned_potentials": {"cell_angstrom": [10.5, 10.5, 29.0], "elements": "O O O O Si O O Si Si Si O O Si O O O O Si Si O O O O O Si Si O Si O O O O O Si Si Si O Si Si Si Si O O O O O O Si O O O O O O O O O O Si Si Si O O Si O O Si O O O Si O O O O O Hf O O Hf O O O O Hf O O O O O O O Hf O Hf O Hf O O Hf O O Hf Hf Hf Hf O Hf Hf O O Hf O O Hf O O O O O O Hf Hf O Hf O O O O O Hf Hf Hf O O Hf O Hf O O Hf O O O O Ta O O O O Al Ta O Al Ta Ta O O O O O O O Ta O O O O Ta O", "tags": "10110100000110001001000101100101011111111000110110010101111011101001000121111222212212211111221112221112111221121212212121112112121222221221122211111111111111111111111111", "positions_angstrom": [[2.38, 6.802, 9.961], [8.428, 9.501, 7.194], [1.323, 2.424, 9.316], [0.702, 5.413, 13.185], [6.46, 1.243, 5.717], [6.917, 6.532, 11.414], [7.334, 5.438, 5.434], [0.918, 10.482, 6.232], [5.293, 10.36, 7.962], [8.407, 6.592, 5.893], [3.147, 2.494, 5.8], [8.681, 5.076, 12.496], [6.386, 7.902, 10.758], [2.041, 4.934, 5.771], [6.105, 4.55, 7.684], [6.341, 0.931, 7.31], [5.157, 10.394, 9.559], [0.314, 2.493, 8.044], [7.405, 8.448, 7.889], [1.828, 9.667, 9.966], [0.814, 1.424, 6.954], [8.409, 8.034, 5.062], [5.873, 8.886, 7.501], [4.635, 5.224, 9.831], [0.693, 5.272, 6.638], [5.169, 10.359, 11.193], [5.519, 1.378, 11.675], [3.574, 0.929, 5.846], [9.287, 2.164, 8.437], [5.318, 2.747, 9.442], [3.861, 0.274, 7.321], [3.736, 9.934, 11.782], [2.281, 0.068, 5.334], [0.522, 9.433, 9.033], [7.246, 0.881, 16.472], [10.001, 5.94, 12.156], [5.995, 4.963, 13.358], [0.867, 6.604, 9.436], [9.119, 1.378, 9.846], [7.075, 5.089, 12.17], [2.144, 10.011, 11.533], [7.872, 6.982, 7.385], [10.147, 10.115, 5.283], [5.003, 0.852, 5.047], [6.289, 9.262, 11.666], [10.49, 7.952, 9.364], [0.218, 3.897, 7.303], [6.328, 2.366, 10.665], [1.696, 1.05, 11.701], [9.927, 5.966, 5.867], [1.153, 6.205, 7.866], [4.8, 7.643, 10.431], [7.592, 0.254, 5.057], [9.772, 7.472, 12.64], [3.555, 4.084, 7.811], [7.563, 1.403, 10.2], [6.839, 2.312, 15.93], [6.863, 3.764, 11.247], [1.071, 2.307, 10.931], [6.264, 4.364, 6.052], [3.806, 6.383, 10.554], [9.847, 10.443, 9.56], [0.043, 5.756, 10.6], [4.898, 4.13, 8.725], [9.942, 2.162, 11.027], [6.743, 2.852, 5.603], [3.355, 4.049, 6.185], [1.803, 3.555, 11.628], [0.94, 9.397, 7.436], [4.732, 4.597, 5.497], [8.635, 9.6, 5.584], [7.346, 8.307, 9.507], [4.576, 9.585, 22.137], [8.647, 9.448, 18.396], [0.718, 9.556, 18.22], [6.02, 8.001, 19.838], [5.332, 5.71, 15.079], [7.344, 0.839, 23.897], [2.046, 9.584, 21.931], [0.804, 2.586, 23.519], [7.344, 7.841, 23.909], [3.228, 6.073, 18.346], [7.344, 4.334, 23.903], [4.901, 4.34, 23.946], [4.476, 1.0, 18.562], [4.901, 7.834, 23.948], [4.58, 2.588, 22.132], [4.727, 4.311, 16.59], [8.523, 0.891, 20.145], [7.974, 3.245, 18.102], [3.092, 4.355, 20.232], [10.394, 2.571, 18.679], [6.049, 2.586, 23.526], [9.823, 9.585, 22.14], [2.274, 6.352, 16.344], [0.936, 6.762, 17.896], [7.162, 2.466, 19.792], [4.902, 0.838, 23.948], [7.295, 6.094, 21.948], [6.048, 9.585, 23.529], [8.833, 6.08, 18.605], [3.783, 9.534, 18.394], [4.629, 7.657, 18.377], [0.799, 6.086, 23.522], [1.549, 2.698, 19.876], [2.075, 9.574, 19.796], [0.793, 0.749, 20.091], [3.461, 7.836, 22.417], [6.044, 6.087, 23.529], [0.513, 4.597, 19.787], [6.938, 10.165, 15.434], [8.708, 7.838, 22.43], [8.189, 4.292, 20.324], [7.294, 9.587, 21.944], [7.295, 6.215, 19.859], [4.578, 6.088, 22.129], [10.156, 4.34, 23.95], [6.506, 7.887, 17.312], [2.098, 7.839, 23.895], [8.924, 0.924, 16.662], [9.824, 6.089, 22.136], [1.801, 6.164, 19.832], [7.153, 9.663, 19.801], [3.247, 0.819, 20.234], [3.464, 4.337, 22.414], [6.137, 7.482, 14.465], [5.917, 0.725, 20.177], [2.051, 2.588, 21.931], [8.482, 7.89, 20.349], [2.098, 4.333, 23.888], [9.936, 0.605, 18.562], [3.466, 0.836, 22.414], [8.712, 4.338, 22.429], [10.157, 0.837, 23.948], [9.827, 2.59, 22.136], [0.803, 9.584, 23.521], [3.252, 7.798, 20.221], [8.714, 0.837, 22.426], [2.097, 0.834, 23.885], [1.253, 7.674, 15.157], [9.913, 7.854, 18.688], [2.048, 6.092, 21.935], [10.155, 7.834, 23.953], [7.3, 2.592, 21.942], [1.063, 1.581, 16.099], [8.256, 3.718, 16.094], [1.395, 9.089, 12.628], [5.334, 2.931, 19.068], [0.678, 7.874, 20.219], [4.137, 7.15, 16.402], [9.556, 4.27, 18.642], [0.108, 8.561, 14.003], [7.216, 5.227, 15.743], [10.025, 1.324, 15.249], [2.396, 4.643, 13.097], [7.223, 8.326, 15.655], [10.181, 10.35, 14.335], [9.782, 4.434, 16.867], [2.915, 2.597, 18.336], [6.526, 0.526, 17.898], [5.586, 5.573, 18.956], [3.488, 5.748, 12.015], [9.248, 2.801, 14.745], [2.613, 2.58, 16.087], [3.983, 1.373, 16.538], [2.163, 4.347, 16.731], [2.699, 3.085, 14.246], [3.241, 5.604, 14.574], [4.188, 4.312, 18.358], [9.03, 8.063, 15.288]]}, "structure_after_r2SCAN": {"cell_angstrom": [10.5, 10.5, 29.0], "elements": "O O O O Si O O Si Si Si O O Si O O O O Si Si O O O O O Si Si O Si O O O O O Si Si Si O Si Si Si Si O O O O O O Si O O O O O O O O O O Si Si Si O O Si O O Si O O O Si O O O O O Hf O O Hf O O O O Hf O O O O O O O Hf O Hf O Hf O O Hf O O Hf Hf Hf Hf O Hf Hf O O Hf O O Hf O O O O O O Hf Hf O Hf O O O O O Hf Hf Hf O O Hf O Hf O O Hf O O O O Ta O O O O Al Ta O Al Ta Ta O O O O O O O Ta O O O O Ta O", "tags": "10110100000110001001000101100101011111111000110110010101111011101001000121111222212212211111221112221112111221121212212121112112121222221221122211111111111111111111111111", "positions_angstrom": [[2.478, 6.922, 9.851], [8.428, 9.501, 7.194], [1.339, 2.481, 9.306], [0.818, 5.567, 13.208], [6.46, 1.243, 5.717], [7.048, 6.587, 11.32], [7.334, 5.438, 5.434], [0.918, 10.482, 6.232], [5.293, 10.36, 7.962], [8.407, 6.592, 5.893], [3.147, 2.494, 5.8], [8.803, 5.164, 12.458], [6.475, 7.97, 10.739], [2.041, 4.934, 5.771], [6.105, 4.55, 7.684], [6.341, 0.931, 7.31], [5.216, 10.442, 9.558], [0.314, 2.493, 8.044], [7.405, 8.448, 7.889], [1.934, 9.796, 9.864], [0.814, 1.424, 6.954], [8.409, 8.034, 5.062], [5.873, 8.886, 7.501], [4.676, 5.267, 9.795], [0.693, 5.272, 6.638], [5.268, 10.426, 11.187], [5.601, 1.442, 11.69], [3.574, 0.929, 5.846], [9.287, 2.164, 8.437], [5.34, 2.774, 9.473], [3.861, 0.274, 7.321], [3.83, 10.0, 11.752], [2.281, 0.068, 5.334], [0.577, 9.484, 9.032], [7.521, 1.168, 16.245], [10.115, 6.061, 12.162], [6.112, 5.06, 13.235], [0.944, 6.663, 9.42], [9.165, 1.398, 9.862], [7.214, 5.152, 12.068], [2.264, 10.119, 11.423], [7.872, 6.982, 7.385], [10.147, 10.115, 5.283], [5.003, 0.852, 5.047], [6.38, 9.321, 11.657], [10.568, 8.009, 9.403], [0.218, 3.897, 7.303], [6.403, 2.411, 10.655], [1.811, 1.147, 11.657], [9.927, 5.966, 5.867], [1.153, 6.205, 7.866], [4.902, 7.706, 10.389], [7.592, 0.254, 5.057], [9.868, 7.591, 12.64], [3.555, 4.084, 7.811], [7.61, 1.41, 10.213], [7.14, 2.615, 15.72], [6.999, 3.811, 11.175], [1.118, 2.392, 10.923], [6.264, 4.364, 6.052], [3.879, 6.471, 10.469], [9.902, 10.472, 9.584], [0.172, 5.831, 10.623], [4.898, 4.13, 8.725], [9.994, 2.197, 11.035], [6.743, 2.852, 5.603], [3.355, 4.049, 6.185], [1.824, 3.66, 11.627], [0.94, 9.397, 7.436], [4.732, 4.597, 5.497], [8.635, 9.6, 5.584], [7.424, 8.39, 9.497], [4.955, 9.968, 21.934], [9.036, 9.831, 18.195], [1.102, 9.894, 18.012], [6.384, 8.388, 19.609], [5.584, 5.958, 14.908], [7.724, 1.222, 23.693], [2.426, 9.967, 21.727], [1.184, 2.969, 23.316], [7.724, 8.225, 23.705], [3.574, 6.413, 18.156], [7.724, 4.718, 23.699], [5.281, 4.723, 23.742], [4.845, 1.334, 18.406], [5.281, 8.217, 23.744], [4.96, 2.971, 21.928], [5.035, 4.626, 16.457], [8.912, 1.273, 19.913], [8.297, 3.598, 17.884], [3.443, 4.726, 20.048], [10.702, 2.967, 18.526], [6.429, 2.969, 23.322], [10.203, 9.968, 21.936], [2.587, 6.617, 16.177], [1.278, 7.084, 17.733], [7.552, 2.836, 19.602], [5.282, 1.221, 23.744], [7.675, 6.478, 21.744], [6.428, 9.968, 23.325], [9.174, 6.458, 18.398], [4.119, 9.882, 18.201], [4.96, 8.01, 18.175], [1.179, 6.469, 23.318], [1.862, 3.094, 19.702], [2.439, 9.937, 19.591], [1.183, 1.124, 19.839], [3.841, 8.219, 22.213], [6.424, 6.47, 23.325], [0.853, 4.982, 19.605], [7.229, 10.445, 15.205], [9.088, 8.221, 22.227], [8.568, 4.674, 20.11], [7.674, 9.97, 21.74], [7.649, 6.611, 19.653], [4.958, 6.471, 21.925], [10.536, 4.723, 23.746], [6.819, 8.194, 17.121], [2.477, 8.222, 23.691], [9.183, 1.229, 16.461], [10.204, 6.473, 21.932], [2.15, 6.54, 19.639], [7.539, 10.039, 19.586], [3.644, 1.147, 20.07], [3.844, 4.72, 22.21], [6.432, 7.704, 14.254], [6.317, 1.102, 19.988], [2.431, 2.972, 21.727], [8.851, 8.273, 20.144], [2.478, 4.716, 23.684], [10.341, 0.981, 18.283], [3.846, 1.219, 22.21], [9.092, 4.721, 22.225], [10.537, 1.221, 23.745], [10.207, 2.973, 21.932], [1.183, 9.967, 23.317], [3.622, 8.151, 20.02], [9.094, 1.22, 22.222], [2.477, 1.217, 23.681], [1.535, 7.931, 15.019], [10.278, 8.226, 18.483], [2.428, 6.476, 21.732], [10.535, 8.217, 23.749], [7.68, 2.975, 21.738], [1.258, 1.774, 16.166], [8.578, 4.02, 15.884], [1.505, 9.136, 12.443], [5.708, 3.273, 18.892], [1.04, 8.248, 20.028], [4.442, 7.449, 16.192], [9.874, 4.654, 18.437], [0.316, 8.742, 13.907], [7.499, 5.51, 15.526], [10.327, 1.563, 15.089], [2.495, 4.778, 13.044], [7.482, 8.595, 15.448], [10.492, 10.567, 14.213], [10.079, 4.795, 16.652], [3.259, 2.924, 18.213], [6.823, 0.791, 17.676], [5.932, 5.939, 18.794], [3.537, 5.874, 11.932], [9.619, 3.068, 14.576], [2.821, 2.811, 16.047], [4.268, 1.684, 16.406], [2.436, 4.608, 16.626], [2.831, 3.237, 14.197], [3.463, 5.774, 14.456], [4.545, 4.655, 18.229], [9.305, 8.305, 15.242]]}, "run_times": ["melt and quench of 2 cells with the learned potential PET-MAD, 64 runs (170 atoms): 2,696 to 5,265 s each on 4 vCPUs (AMD EPYC, Intel Xeon).", "r²SCAN relaxation, 128 runs (170 atoms): 122 to 1,030 s each on 16 vCPUs (AMD EPYC, Intel Xeon).", "HSE06 single point, 4 runs (170 atoms): 577 to 1,175 s each on 16 vCPUs (Intel Xeon)."]}